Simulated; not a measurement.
{"formula": "La14MgSn", "space_group": "P4/mmm", "property": "Bader charges", "method": {"name": "r²SCAN, with Bader's analysis of the density", "program": "our DFT code", "known_error": "In our tests on over 100 crystals, our DFT code's and VASP's mean charges of an element differed by 0.01 e in the median, and by about 0.3 e at most, in perchlorates, where our DFT code's match a calculation with all the electrons."}, "notes": ["Sites are numbered by element in the order of the structure's list, and are given only where an element's atoms differ by 0.05 e or more.", "A Bader charge is not an oxidation state: in a salt it's usually smaller, and in an alloy it also counts how the atoms share the space.", "Our own script averages the atoms' charges, and gives any maximum of the density on a bond between two like atoms of a non-metal or metalloid to those atoms.", "The values leave out spin–orbit coupling."], "caution": "Some of these results are doubtful; see the notes after them.", "structure": {"cell": {"a": 7.364, "c": 10.435}, "sites": [["La", "1a", 0, 0, 0], ["La", "1c", 0.5, 0.5, 0], ["La", "2e", 0, 0.5, 0.5], ["La", "2f", 0, 0.5, 0], ["La", "8r", 0.2525, 0.2525, 0.2569], ["Mg", "1b", 0, 0, 0.5], ["Sn", "1d", 0.5, 0.5, 0.5]], "relaxed_in": "r²SCAN", "starting_structure": "a calculated one from the Alexandria database"}, "values": {"mean_charges_e": null}, "ground_state": {"method": "r²SCAN", "program": "our DFT code", "energy_above_hull_meV_per_atom": 20, "magnetic_order": "antiferromagnetic"}, "notes_on_the_results": {"notes": ["A run for this analysis departs from the ground state's: a moment differs by 0.47 μB. So one of the two isn't converged, or they are in different states. For that reason its figures, which follow, don't count as the crystal's values.", "Bader charges, in e, as each element's mean: La +0.17, Mg −0.56 and Sn −1.85.", "Where an element's atoms differ, their charges by site are: La1 −0.24, La2 −0.07, La3 +0.30, La4 +0.04 and La5 +0.25.", "The atoms' regions have mean volumes, in Å³, of: La 35.1, Mg 31.0 and Sn 44.2.", "The remaining notes are on the crystal's structure and ground state.", "Only some starts reach its moments, and DFT often gives such a metal moments that the real one lacks, so this one's may not be real."]}, "run_times": {"this_property": ["Our DFT code, r²SCAN single point with Bader charges (32 atoms, 196 k-points, spin-polarised): 6.4 min on 16 vCPUs (AMD EPYC).", "Our DFT code, r²SCAN single point with Bader charges (32 atoms, 196 k-points, spin-polarised): 5.6 min on 32 vCPUs (AMD EPYC).", "Together these used 4.7 vCPU-hours."]}}